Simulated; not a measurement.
{"formula": "ScMn2B2", "space_group": "I4/mmm", "property": "relaxed structure and formation energy", "method": {"name": "r²SCAN", "program": "dft", "known_error": "On magnetic metals in our tests, it missed measured formation enthalpies by 0.08 eV per atom and volumes by 2% on average. Its competing phases and elements may have used any of our builds. Put on one zero, their energies agreed within 0.13 meV per atom in nine of ten, but about one magnetic run in fifty ended in another state."}, "notes": ["A learned potential took the relaxation's first steps, and DFT finished it. No distortion of lower symmetry was looked for, except any that an order of spins or orbitals brings, so the crystal may be unstable against one.", "The hull is built from a list of measured and predicted phases of these elements, in the same method. Most of those were relaxed by a learned potential and then loosely by DFT, which in a few left the potential's cell as it was.", "In our tests the cohesive energies of 22 transition metals missed by 0.4 eV per atom on average, and a compound carries its elements' errors in proportion.", "The states at the Fermi level are averaged over about 0.1 eV.", "The formation energy is relative to hcp Sc (ferromagnetic in r²SCAN, unlike the real metal; the moments lower that metal by about 40 meV per Sc atom), antiferromagnetic δ-Mn (lower in r²SCAN than its usual form) and α-rhombohedral B.", "Our list of phases has no other structure of this formula, so none was compared.", "r²SCAN can give a metal moments that are too large, or that the real one lacks, and can choose the wrong order."], "values": {"formation_energy_eV_per_atom": -0.489, "energy_above_hull_meV_per_atom": 53, "cohesive_energy_eV_per_atom": 5.06, "band_gap_eV": 0.0, "states_at_fermi_level_per_eV_per_atom": 0.39, "unenhanced_sommerfeld_coefficient_mJ_per_K2_per_mol_of_atoms": 0.92, "density_g_per_cm3": 5.33, "volume_Å3_per_atom": 10.99, "magnetic_order": "antiferromagnetic", "kind_of_order_is_decided_in_this_method": true, "net_moment_μB_per_formula_unit": 0.0, "dimensions_of_bonding": 3, "is_polar": false, "nearest_neighbours_Å": {"B–B": 1.79, "Mn–B": 2.23, "Sc–B": 2.6}, "neighbours": {"Sc": "8 B at 2.60 Å, 8 Mn at 2.88 Å and 4 Sc at 3.45 Å", "Mn": "4 B at 2.23 Å, 4 Mn at 2.44 Å and 4 Sc at 2.88 Å [MnB₄ tetrahedron, angles 101 to 114°]", "B": "1 B at 1.79 Å, 4 Mn at 2.23 Å and 4 Sc at 2.60 Å"}, "lowest_mixture_of_other_formulas": [{"formula": "ScB2", "space_group": "P6/mmm", "share_of_atoms": 0.6, "formation_energy_eV_per_atom": -0.903, "structure_is_from": "the Materials Project"}, {"formula": "Mn", "share_of_atoms": 0.4}], "energy_above_that_mixture_meV_per_atom": 53}, "structure": {"cell": {"a": 3.448, "c": 9.24}, "sites": [["Sc", "2a", 0, 0, 0], ["Mn", "4d", 0, 0.5, 0.25], ["B", "4e", 0, 0, 0.4034]], "relaxed_in": "r²SCAN", "before_relaxation": {"source": "a calculated one, made by putting other elements into a structure from the Materials Project or the Crystallography Open Database and relaxing it with the learned potential PET-OMat", "space_group": "I4/mmm", "cell": {"a": 3.353, "c": 9.253}, "sites": [["Sc", "2a", 0, 0, 0], ["Mn", "4d", 0, 0.5, 0.25], ["B", "4e", 0, 0, 0.3997]]}}, "notes_on_the_results": {"notes": ["The relaxed crystal is itself among the listed phases, one from OQMD."]}, "run_times": {"relaxation_and_ground_state": ["r²SCAN single point, 18 runs: from 4 s (5 atoms, 784 k-points, spin-polarised, light settings) to 20 s (10 atoms, 432 k-points, spin-polarised, light settings) on 4 vCPUs, summing to 2.7 min.", "r²SCAN single point, 3 runs (spin-polarised): from 3 s (5 atoms, 1,728 k-points) to 3 s (20 atoms, 256 k-points, light settings) on one H100 GPU, summing to 9 s.", "r²SCAN single point, 6 runs (spin-polarised): from 4 s (10 atoms, 432 k-points, light settings) to 13 s (5 atoms, 1,600 k-points) on 16 vCPUs, summing to 42 s.", "r²SCAN relaxation (5 atoms, 800 k-points, spin-polarised, 7 steps): 4 s on one H100 GPU.", "r²SCAN relaxation, 6 runs (spin-polarised): from 17 s (5 atoms, 1,600 k-points, 5 steps) to 42 s (10 atoms, 324 k-points, 7 steps) on 4 vCPUs, summing to 2.8 min.", "r²SCAN single point with band energies (5 atoms, 1,600 k-points, bands at 348 k-points, spin-polarised): 15 s on 16 vCPUs (AMD EPYC).", "Together these used 37 vCPU-minutes and 13 s of an H100."]}}